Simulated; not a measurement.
{"formula": "Zr2SbS", "space_group": "R3m", "property": "optical response and colour of a metal", "method": {"name": "r²SCAN", "program": "dft", "known_error": "In our tests on 21 metals, its reflectance near 633 nm missed the measured one by 4 percentage points in the median, but by 19 to 28 in copper, TiN and AuAl₂, and in an earlier test by 38 in VN."}, "notes": ["The spectrum is that of independent particles, without local fields or spin–orbit coupling. The free electrons' damping isn't calculated, but taken as 0.1 eV. The transitions between bands are smeared by 0.1 eV, and their lifetimes, which would smooth peaks and dips, are left out.", "A reflectance is a flat surface's at normal incidence, and the colour is that of its mirror reflection in daylight. They and ε are means over polarisations. The film is free-standing and has that mean ε, and the sunlight is AM1.5G. The sphere is far smaller than the wavelength, and a value for a range is a mean over photon energy.", "The lowest plasmon is taken as the first energy at which ε₁ rises through zero with an ε₂ under 2, or under 5 if that zero is sharp. The strongest peak of energy loss can lie far higher. Over 8 eV ε₁ often grazes zero, so the plasmon can be many eV wide, and another zero could have counted. Its energy hasn't been tested against measurement."], "structure": {"cell": {"a": 3.785, "c": 20.217}, "sites": [["Zr", "3a", 0, 0, 0], ["Zr", "3a", 0, 0, 0.1982], ["Sb", "3a", 0, 0, 0.4313], ["S", "3a", 0, 0, 0.5999]], "relaxed_in": "r²SCAN", "starting_structure": "a calculated one from the Alexandria database"}, "values": {"unscreened_plasma_energy_of_free_electrons_eV": 4.56, "polarisation_of_plasmon_and_onset": "none, as they are those of the mean ε", "lowest_plasmon_eV": 18.97, "interband_onset_eV": null, "reflectance_percent": {"450 nm": 51, "550 nm": 55, "633 nm": 54, "650 nm": 54}, "permittivity_at_633_nm": {"ε1": 3.6, "ε2": 23}, "interband_ε2": {"0.5 eV": 25, "0.75 eV": 20, "1 eV": 25, "1.25 eV": 24, "1.5 eV": 23, "2 eV": 22, "3 eV": 13, "5 eV": 7.5}, "colour_CIELAB": {"L*": 79, "a*": -4, "b*": 4, "C*": 5}, "sunlight_absorbed_by_an_opaque_piece_percent": 45, "daylight_through_a_10_nm_film_percent": 20, "width_of_hyperbolic_range_eV": 0.0, "absorption_of_a_small_sphere_in_water_um2_per_um3": {"400 to 700 nm": 15, "700 to 1350 nm": 5.3}, "mean_interband_ε2_from_800_to_2500_nm": 23}, "ground_state": {"method": "r²SCAN", "program": "dft", "energy_above_hull_meV_per_atom": 114, "magnetic_order": "none"}, "notes_on_the_results": {"notes": ["The free electrons' plasma energy is 4.56 eV (4.5 across c and 4.6 along c). The mean ε₁ first rises through zero at 0.87 eV, but with an ε₂ of 26 that is too damped to count as a plasmon. The lowest zero that is sharp, or has little loss, is the plasmon at 18.97 eV.", "Up to 8 eV, the mean ε₂ of the transitions between bands has a local peak of 25 at 1.1 eV. It is already over 1 at 0.3 eV, the lowest energy that is looked at, so no onset is given. A clear window, in which it stays under 1 just above the plasmon, is looked for only where the plasmon lies under 5 eV.", "At 633 nm, by axis, ε is 6.5 + 23i across c and −2.1 + 23i along c. Depending on the polarisation, it reflects 52% across c and 57% along c, a contrast of 5 points.", "The absorption of a small sphere of it in water has no strong, clear peak between 0.5 and 5 eV, but rises to 67 μm² per μm³ by 5 eV. The sphere's plasmon needs ε₁ near −3.5 and a small ε₂.", "From 7.03 eV to 7.93 eV, ε₁ is negative for one polarisation and positive for another, and that is the widest of several such stretches. But to count as hyperbolic it has to be larger in size than ε₂ in both, and no such range is 0.05 eV wide. Within that stretch it comes nearest at 7.76 eV, where ε is 0.57 + 6.2i across c and −2.3 + 5.2i along c."]}, "run_times": {"this_property": ["r²SCAN single point with independent-particle optics (4 atoms, 864 k-points, 59 bands, k·p interpolation between the k-points): 28 s on 4 vCPUs (AMD EPYC)."]}}